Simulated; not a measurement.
{"formula": "Sr3Ag3Sn8", "space_group": "C2/m", "property": "orbital make-up of the electronic states", "method": {"name": "r²SCAN, with Löwdin's projections of the states", "program": "our DFT code", "known_error": "In our tests on 61 crystals, our DFT code and VASP agreed within 0.05 eV on a centre and 1 point on a share nine times in ten, but another choice of orbitals often changes a share by 10 to 60% of itself, and typically moves a centre by 0.1 eV, or by 0.3 for an early metal's d and 0.7 for a metal's p."}, "notes": ["Our DFT code projects the states on free atoms' orbitals, made orthogonal by Löwdin's method, and our own script averages over energy, so counts and shares are approximate.", "A shell's centre is the mean energy of the middle 80% of its filled states, over all its element's atoms, and its marks are the means around their 10% and 90% points. Its count includes its share of the bonds, so a formally empty shell has one too.", "Energies are from the Fermi level, and states are counted down to −12 eV, or −17 for Sn 5s and Sn 5p. A shell may have gaps between its marks, so its centre is a mean and needn't be a level. Weight in a distant band can pull a mark far out, and the centre too.", "Densities of states are of both spins, and are converged to about 5%, except beside narrow peaks and in dips. Those at the Fermi level are averaged over about 0.1 eV, so beside a steep edge they take in its tail.", "The rest of the states lies in shells that aren't named, such as most elements' outer s, or in no orbital, as between the atoms. Most metals' empty p shells aren't projected on, so their neighbours' counts and shares take in part of that weight.", "The empty d shell of Sr is projected on for the shares, and not for the counts.", "The d shell of Sr is wide enough to take in part of the neighbours' states, so its weight at the Fermi level can be too high.", "These states are calculated without spin–orbit coupling, which would split Sn 5p.", "The remaining notes are on the crystal's structure and ground state.", "r²SCAN puts grey tin, the reference for Sn, about 0.1 eV per atom too far below white tin, the metal (against the real difference in Mehl et al., arXiv:2010.07168). So a metal's formation energy can be about 0.1 eV too high for each Sn atom, as our fit to measured intermetallics also finds, with a wide scatter. That changes its energy above the hull only where elemental Sn is a competing phase."], "values": {"filled_shells": {"Ag 4d": {"electrons_per_atom": 9.8, "centre_eV": -5.19, "lower_mark_eV": -5.8, "upper_mark_eV": -4.3}, "Sn 5s": {"electrons_per_atom": 1.6, "centre_eV": -7.23, "lower_mark_eV": -9.9, "upper_mark_eV": -2.2}, "Sn 5p": {"electrons_per_atom": 2.9, "centre_eV": -2.93, "lower_mark_eV": -7.0, "upper_mark_eV": -0.8}}, "states_at_the_fermi_level_per_eV_per_atom": 0.32, "mean_states_per_eV_per_atom_in_ranges_from_the_fermi_level": {"−1.5 to 0 eV": 0.39, "−0.3 to 0 eV": 0.24, "0 to 0.3 eV": 0.35, "0 to 1.5 eV": 0.48}, "shares_at_the_fermi_level_percent": {"Sn 5p": 60, "Sr 4d": 18, "Sn 5s": 11, "Ag 4d": 3, "the rest": 8}, "states_at_the_fermi_level_per_eV_per_atom_of_its_element": {"Sr 4d": 0.27, "Ag 4d": 0.045, "Sn 5s": 0.059, "Sn 5p": 0.33}}, "structure": {"cell": {"a": 17.524, "b": 5.042, "c": 10.525, "beta": 125.02}, "sites": [["Sr", "2a", 0, 0, 0], ["Sr", "4i", 0.3004, 0, 0.3113], ["Ag", "2c", 0, 0, 0.5], ["Ag", "4i", 0.3387, 0, 0.6915], ["Sn", "4i", 0.1415, 0, 0.4212], ["Sn", "4i", 0.1519, 0, 0.8735], ["Sn", "4i", 0.3505, 0, 0.9668], ["Sn", "4i", 0.499, 0, 0.3132]], "relaxed_in": "r²SCAN", "starting_structure": "a calculated one from the Alexandria database"}, "ground_state": {"method": "r²SCAN", "program": "our DFT code", "energy_above_hull_meV_per_atom": 68, "magnetic_order": "none"}, "notes_on_the_results": {"notes": ["Within 1.5 eV of the Fermi level the density of states, per eV and atom and averaged over about 0.1 eV, is highest (0.65) at +1.15 eV. Within 1.5 eV of the Fermi level it is lowest (0.19) at −0.25 eV."]}, "run_times": {"this_property": ["Our DFT code, r²SCAN single point with density of states, 2 runs (14 atoms, 8×8×8 k-mesh, 15×15×15 k-mesh for the density of states): 3.2 to 3.4 min each on 16 vCPUs (AMD EPYC).", "Of these, the runs added for the analysis of the shells (methods run: r²SCAN) used 55 vCPU-minutes.", "Of these, the runs added for the analysis of the Fermi level (methods run: r²SCAN) used 51 vCPU-minutes.", "A calculation may also rest on runs that weren't added for it."]}}